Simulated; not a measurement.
{"formula": "C14H12MnN2O6", "space_group": "P2_1/c", "property": "effective masses", "method": {"name": "r²SCAN+rVV10 without spin–orbit coupling or phonons, as the bare bands' conductivity masses, averaged over each edge's carriers at 300 K", "program": "The DFT code and BoltzTraP2 26.3.1", "known_error": "We have no test on magnets or on bands as narrow as its electrons' and holes', whose masses depend strongly on the functional, and whose real carriers often hop as small polarons."}, "notes": ["A carrier's mass is the harmonic mean over directions.", "The distance to the next band is the least at one k-point, among the states within 0.1 eV of the edge.", "The moments are held in their order, which a real crystal may have lost at 300 K. Another order, even of nearly the same energy, can halve or double a heavy mass.", "Values are capped at 50 mₑ. A heavier mass is only rough, and the interpolation's noise can make it far too light.", "Coordinates of k are in the reciprocal axes of the conventional cell.", "The remaining notes are on the crystal's structure and ground state.", "Without a U, the gap in r²SCAN+rVV10 of a compound with moments on an open d shell can be several times too narrow.", "r²SCAN+rVV10 can choose the wrong magnetic order, or give one to a crystal that really has none."], "caution": "Some of these results are doubtful; see the notes after them.", "values": {"electron_mass_mₑ": 10, "electron_masses_by_direction_mₑ": {"along b": 6.3, "at 6° from c": 9.7, "at 6° from the normal to the bc plane": 40}, "electron_density_of_states_mass_mₑ": 6.9, "effective_density_of_conduction_states_at_300_K_per_cm3": 4.6e+20, "conduction_bottom_at": "Γ", "distance_to_the_next_conduction_band_of_its_spin_eV": 0.01, "hole_mass_mₑ": "over 50", "hole_masses_by_direction_mₑ": {"along b": "over 50", "at 15° from c": "over 50", "at 15° from the normal to the bc plane": "over 50"}, "hole_density_of_states_mass_mₑ": 15, "effective_density_of_valence_states_at_300_K_per_cm3": 1.5e+21, "valence_top_at": "zone-boundary point k = (0, 0.5, 0)", "distance_to_the_next_valence_band_of_its_spin_eV": 0.19}, "structure": {"cell": {"a": 14.626, "b": 6.685, "c": 7.102, "beta": 89.34}, "sites": [["N", "4e", 0.491, 0.0857, 0.9685], ["H", "4e", 0.0322, 0.639, 0.89], ["H", "4e", 0.0779, 0.623, 0.0866], ["H", "4e", 0.2034, 0.6329, 0.3066], ["H", "4e", 0.2608, 0.0048, 0.2912], ["H", "4e", 0.3634, 0.7018, 0.4037], ["H", "4e", 0.4214, 0.0744, 0.3957], ["Mn", "2a", 0, 0, 0], ["C", "4e", 0.1282, 0.2268, 0.7322], ["C", "4e", 0.2232, 0.1857, 0.7919], ["C", "4e", 0.2517, 0.5116, 0.3237], ["C", "4e", 0.2841, 0.1561, 0.317], ["C", "4e", 0.34, 0.5506, 0.3791], ["C", "4e", 0.3727, 0.1943, 0.3738], ["C", "4e", 0.4006, 0.109, 0.9068], ["O", "4e", 0.0688, 0.714, 0.9806], ["O", "4e", 0.0698, 0.083, 0.743], ["O", "4e", 0.1077, 0.1019, 0.1748]], "relaxed_in": "r²SCAN+rVV10", "starting_structure": "a measured one from the Crystallography Open Database"}, "ground_state": {"method": "r²SCAN+rVV10", "program": "dft", "energy_above_hull_meV_per_atom": 212, "magnetic_order": "antiferromagnetic"}, "notes_on_the_results": {"notes": ["Holes, whose edge lies at the zone-boundary point k = (0, 0.5, 0): 90 mₑ along b, 190 at 15° from c and 530 at 15° from the normal to the bc plane, with a harmonic mean of 170. Their density-of-states mass, with all bands and valleys, is 15.4 mₑ. At the edge's own wavevector, the next band of its spin lies 0.33 eV lower. Among the states within 0.1 eV of the edge, that vertical distance falls to about 0.19 eV.", "HSE06 puts the valence top at zone-boundary point k = (0.5, 0.5, 0), so the holes' masses may differ from these.", "The gap of these bands, 0.98 eV, is well under HSE06's, 2.52, so their edges may be other states than the real ones, or have other shapes."]}, "run_times": {"this_property": ["r²SCAN+rVV10 single point with band energies, 5 runs (70 atoms, 60 k-points, spin-polarised): from 73 s (bands at 38 k-points) to 3.6 min (bands at 320 k-points) on 16 vCPUs (AMD EPYC), summing to 13 min.", "BoltzTraP2, band interpolation and Boltzmann transport (70 atoms, 8 bands, 315 irreducible k-points): 3 s on 4 vCPUs (Intel Xeon).", "Together these used 3.4 vCPU-hours."]}}